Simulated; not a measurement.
{"formula": "TaCr3Ga2C2", "space_group": "P3m1", "property": "electric field gradients and quadrupole couplings", "method": {"name": "r²SCAN", "program": "dft", "known_error": "In our tests on 74 crystals, none a known magnet or with a U, 83 quadrupole couplings lay typically 10% from the measured ones, but small ones can be far off, and in four salts with nearly degenerate d orbitals Fe's Mössbauer splittings were mostly 1.6 to 3 times too large."}, "notes": ["The gradients are for atoms at rest. Vzz is the tensor's principal value of largest size. A coupling is the size of eQVzz/h, for the isotope's tabulated quadrupole moment Q (Stone, IAEA, INDC(NDS)-0833, 2021). A site's number counts its element's sites in the structure's order.", "Spin–orbit coupling is left out, which can move the gradients at and beside Ta. In our tests it moved some heavy elements' by next to nothing, and Bi's in Bi₂Se₃ by over half.", "The gradients are those of the magnetic state, whose order, uneven filling of the orbitals or slight distortion can give a site a gradient or an asymmetry that the structure's symmetry forbids. Where it makes a site's atoms differ, the largest is given. An NQR line leaves out the hyperfine field of that order, which would split it.", "The remaining notes are on the crystal's structure and ground state.", "r²SCAN puts the magnetic metals Cr, Fe and Co too low in energy beside many of their compounds, so one that has been made can seem unstable, most of all where that element is among its competing phases.", "r²SCAN can give a metal moments that are too large, or that the real one lacks, and can choose the wrong order."], "caution": "The crystal's structure or ground state is in some doubt; see the notes after the results.", "structure": {"cell": {"a": 3.008, "c": 12.812}, "sites": [["Ta", "1a", 0, 0, 0], ["Cr", "1a", 0, 0, 0.3374], ["Cr", "1b", "1/3", "2/3", 0.4966], ["Cr", "1b", "1/3", "2/3", 0.8205], ["Ga", "1a", 0, 0, 0.6588], ["Ga", "1b", "1/3", "2/3", 0.1735], ["C", "1c", "2/3", "1/3", 0.4169], ["C", "1c", "2/3", "1/3", 0.8955]], "relaxed_in": "r²SCAN", "starting_structure": "a calculated one from the Open Quantum Materials Database"}, "values": {"sites": {"Ta": {"Vzz_1e21_V_per_m2": 9.76, "asymmetry": 0.0, "isotope": "181Ta", "quadrupole_coupling_size_MHz": 748, "highest_NQR_line_MHz": 160}, "Cr1": {"Vzz_1e21_V_per_m2": 1.24, "asymmetry": 0.0, "isotope": "53Cr", "quadrupole_coupling_size_MHz": 4.5, "highest_NQR_line_MHz": 2.25}, "Cr2": {"Vzz_1e21_V_per_m2": 1.22, "asymmetry": 0.0, "isotope": "53Cr", "quadrupole_coupling_size_MHz": 4.44, "highest_NQR_line_MHz": 2.22}, "Cr3": {"Vzz_1e21_V_per_m2": 0.98, "asymmetry": 0.0, "isotope": "53Cr", "quadrupole_coupling_size_MHz": 3.56, "highest_NQR_line_MHz": 1.78}, "Ga1": {"Vzz_1e21_V_per_m2": -15.4, "asymmetry": 0.0, "Vzz_axis": "along c", "isotope": "69Ga", "quadrupole_coupling_size_MHz": 63.6, "highest_NQR_line_MHz": 31.8}, "Ga2": {"Vzz_1e21_V_per_m2": -13.4, "asymmetry": 0.0, "Vzz_axis": "along c", "isotope": "69Ga", "quadrupole_coupling_size_MHz": 55.5, "highest_NQR_line_MHz": 27.8}, "C1": {"Vzz_1e21_V_per_m2": 0.16, "asymmetry": 0.0}, "C2": {"Vzz_1e21_V_per_m2": 0.4, "asymmetry": 0.0}}}, "ground_state": {"method": "r²SCAN", "program": "dft", "energy_above_hull_meV_per_atom": 49, "magnetic_order": "ferrimagnetic", "kind_of_order_is_decided_in_this_method": false}, "notes_on_the_results": {"notes": ["By Löwdin's projections, Ga1's p orbital along the axis of Vzz holds 1.01 electrons, and the two across it 0.61 each on average; Ga2's p orbital along the axis of Vzz holds 1.00 electrons, and the two across it 0.65 each on average. These counts move charge from anions to cations, so they compare only between sites with like neighbours, and to about 0.03 electron. In our tests such counts followed large changes of a gradient, but not always those of about 10%.", "At Ta, Cr1, Cr2, Cr3, C1 and C2, a coarser mesh of k-points may change the gradient by up to a quarter, or by 0.04 × 10²¹ V/m² where it is small.", "The remaining notes are on the crystal's structure and ground state.", "The magnetic order is undecided, since the lowest states are too close to rank with confidence."]}, "run_times": {"this_property": ["r²SCAN single point with electric field gradients, 2 runs (8 atoms, spin-polarised): 69 s (1,764 k-points) and 85 s (4,500 k-points) on 16 vCPUs (AMD EPYC).", "r²SCAN single point (8 atoms, 1,156 k-points, spin-polarised): 35 s on 16 vCPUs (AMD EPYC).", "Together these used 50 vCPU-minutes."]}}